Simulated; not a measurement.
{"formula": "ScRuGe2", "space_group": "Pbam", "property": "surface energy and work function", "of": {"face": "(1 0 0)", "termination": "2 Sc, with ScGe2 at 0.14 Å beneath it as cut"}, "method": {"name": "r²SCAN on a slab", "program": "dft", "known_error": "In our r²SCAN tests, work functions were 0.2 eV too low on average and up to 0.7 (37 faces of 16 crystals), and five elements' mean surface energies within 21% of measurement; compounds' are untested."}, "notes": ["The surface stress is rough: in our test on one face of a metal, it went from 0.8 to 1.9 N/m with the mesh and the thickness.", "The cut breaks 19.0 Sc–Ge (2.71 to 2.95 Å), 14.3 Sc–Ru (3.05 to 3.14 Å), 4.8 Ru–Ge (2.54 Å) and 4.8 Sc–Sc (3.42 Å) bonds per nm², for the two new faces together.", "The slab is bare and stoichiometric. A learned potential (PET-OMat) chose its cut and starting positions, from which r²SCAN relaxed it. A reconstruction may have been missed, and no other thickness was tried."], "structure": {"cell": {"a": 9.319, "b": 10.372, "c": 8.102}, "sites": [["Sc", "4g", 0.1642, 0.1782, 0], ["Sc", "8i", 0.1779, 0.4496, 0.2443], ["Ru", "4e", 0, 0, 0.2466], ["Ru", "8i", 0.0862, 0.7368, 0.25], ["Ge", "4g", 0.0355, 0.6157, 0], ["Ge", "4g", 0.1328, 0.8963, 0], ["Ge", "4h", 0.0296, 0.6173, 0.5], ["Ge", "4h", 0.1264, 0.8998, 0.5], ["Ge", "8i", 0.1621, 0.1792, 0.3449]], "relaxed_in": "r²SCAN", "starting_structure": "a calculated one from the Materials Project", "slab": {"atoms": 96, "thickness_A": 18.6, "surface_cell": {"a": 8.1, "b": 10.37, "gamma": 90.0}}}, "values": {"surface_energy_J_per_m2": 1.39, "work_function_eV": 3.76, "tensile_surface_stress_averaged_over_directions_N_per_m": 1.6, "outer_atoms_move_out_from_slab_middle_A": {"Sc": -0.19}}, "ground_state": {"method": "r²SCAN", "program": "dft", "energy_above_hull_meV_per_atom": 0, "magnetic_order": "none"}, "run_times": {"this_property": ["The learned potential PET-OMat, first guess at the structure, which DFT may not use (48 atoms): 8 s on 4 vCPUs (Intel Xeon).", "The learned potential PET-OMat, screening and relaxations of candidate slabs, 4 runs: from 68 s (at most 112 atoms, 1 face) to 5.0 min (at most 112 atoms, 7 faces) on 16 vCPUs, summing to 14 min.", "r²SCAN relaxation in a fixed cell, 3 runs (cell with vacuum): from 1.9 min (48 atoms, 20 k-points, 7 steps) to 3.6 min (96 atoms, 15 k-points, 7 steps) on 16 vCPUs (Intel Xeon), summing to 8.8 min.", "r²SCAN single point, 4 runs: from 57 s (48 atoms, 42 k-points, cell with vacuum) to 4.8 min (96 atoms, 28 k-points, cell with vacuum) on 16 vCPUs, summing to 11 min.", "r²SCAN single point, 2 runs: 1.9 min (48 atoms, 280 k-points) and 4.0 min (96 atoms, 42 k-points, cell with vacuum) on 16 vCPUs (AMD EPYC).", "r²SCAN single point (48 atoms, 294 k-points): 5 s on one H100 GPU.", "r²SCAN relaxation in a fixed cell (96 atoms, 20 k-points, cell with vacuum, 7 steps): 5.1 min on 16 vCPUs (AMD EPYC).", "Together these used 12 vCPU-hours and 5 s of an H100.", "These runs were for 4 cuts of its faces together."]}}